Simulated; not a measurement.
{"formula": "InMoO4", "space_group": "P2_1/c", "property": "surface energy and band edges", "of": {"face": "(1 0 0)", "termination": "O, with Mo at 0.83 Å beneath it as cut"}, "method": {"name": "r²SCAN+U (U = 2.7 eV on Mo) on a slab, with HSE06 for the band edges that are marked so", "program": "dft", "known_error": "Magnets with a gap are untested, and on ten faces of other crystals ionisation energies were on average 0.8 eV too low in r²SCAN and 0.4 eV off in HSE06, and up to 1.7 and 1.1 too low. No slab in those tests had a U."}, "notes": ["The slab was started in the crystal's magnetic order, and no other was tried at the face.", "The band edges are the crystal's own, and leave out the face's states in the gap.", "The moments are sizes, for each element's outermost atoms, however deep those lie. Each is within a sphere whose radius is about 0.4 of its atom's shortest bond, so a change in that bond at the face changes the value by that alone.", "The cut breaks 10.1 Mo–O (1.84 Å) bonds per nm², for the two new faces together.", "The slab is bare and stoichiometric. A learned potential (PET-OMat) chose its cut and starting positions, from which r²SCAN+U relaxed it, with its middle held. A reconstruction may have been missed.", "The remaining notes are on the crystal's structure and ground state.", "The gap in r²SCAN+U may be too narrow, but a U on Mo or W can also open a gap in a crystal that is really a metal.", "r²SCAN+U can choose the wrong magnetic order, or give one to a crystal that really has none.", "A U can give moments to a compound with one d electron that really has none, as it does the metal SrVO₃, and VO₂, whose ions really pair."], "caution": "Some of these results are doubtful; see the notes after them.", "values": {"surface_energy_J_per_m2": 0.68, "ionisation_energy_eV": 7.82, "electron_affinity_eV": 6.46, "ionisation_energy_hse06_eV": 7.97, "electron_affinity_hse06_eV": 6.26, "gap_at_face_eV": 0.97, "filled_surface_states_above_valence_top_eV": 0.38, "tensile_surface_stress_averaged_over_directions_N_per_m": -0.7, "outer_atoms_move_out_from_slab_middle_A": {"O": 0.68}, "moment_within_spheres_of_topmost_atoms_μB": {"Mo": 0.41}, "their_moment_within_spheres_in_the_crystal_μB": {"Mo": 0.53}}, "structure": {"cell": {"a": 7.453, "b": 5.256, "c": 7.497, "beta": 101.06}, "sites": [["In", "4e", 0.1613, 0.2385, 0.3469], ["Mo", "4e", 0.3291, 0.748, 0.6679], ["O", "4e", 0.1026, 0.5738, 0.1884], ["O", "4e", 0.1954, 0.0547, 0.091], ["O", "4e", 0.3103, 0.6071, 0.9275], ["O", "4e", 0.4429, 0.1006, 0.7916]], "relaxed_in": "r²SCAN+U (U = 2.7 eV on Mo)", "starting_structure": "a calculated one from the Alexandria database", "slab": {"atoms": 72, "thickness_A": 21.9, "surface_cell": {"a": 5.26, "b": 7.5, "gamma": 90.0}}}, "ground_state": {"method": "r²SCAN+U", "program": "dft", "energy_above_hull_meV_per_atom": 26, "magnetic_order": "ferromagnetic"}, "notes_on_the_results": {"notes": ["Relaxing forms new Mo–O bonds of 1.67 Å in place of severed ones.", "It moves O atoms by up to 1.5 Å, so the values are of a face that has rearranged, and may no longer end as it was cut.", "In HSE06 the crystal and the slab may have their open shells in different states, so its band edges are less sure.", "In the slab's middle, the orbitals that have a U started from the crystal's own filling. Near its faces they went on from a thinner slab's, which had started from that too. The free atoms were slightly shaken. Some or all of the outer Mo ions ended in another filling than the crystal's. The outer ions' other fillings weren't searched, and one may lie lower.", "The remaining notes are on the crystal's structure and ground state.", "Another structure of this formula, one from Alexandria in space group Cmmm, lies 18 meV per atom below the crystal."]}, "run_times": {"this_property": ["The learned potential PET-OMat, first guess at the structure, which DFT may not use (24 atoms): 9 s on 4 vCPUs (AMD EPYC).", "The learned potential PET-OMat, screening and relaxations of candidate slabs, 4 runs: from 3.0 min (at most 96 atoms, 1 face) to 13 min (at most 96 atoms, 14 faces) on 16 vCPUs (AMD EPYC), summing to 27 min.", "r²SCAN+U relaxation in a fixed cell, 8 runs (spin-polarised): from 33 s (24 atoms, 64 k-points, 6 steps) to 2.9 min (96 atoms, 4 k-points, cell with vacuum, 8 steps) on 16 vCPUs (AMD EPYC), summing to 14 min.", "r²SCAN+U single point, 10 runs (spin-polarised): from 8 s (24 atoms, 48 k-points) to 2.1 min (96 atoms, 8 k-points, cell with vacuum) on 16 vCPUs (AMD EPYC), summing to 6.8 min.", "r²SCAN+U single point with band energies, 2 runs (72 atoms, 12 k-points, bands at 29 k-points, spin-polarised, cell with vacuum): 2.2 to 3.0 min each on 16 vCPUs (AMD EPYC).", "r²SCAN+U single point with band energies (24 atoms, 24 k-points, bands at 1 k-point, spin-polarised): 25 s on 4 vCPUs (Intel Xeon).", "HSE06 single point with band energies, 2 runs (24 atoms, 24 k-points, bands at 4 k-points, spin-polarised): 55 to 68 s each on 16 vCPUs (AMD EPYC).", "PBEsol+U single point, 2 runs (24 atoms, 12 k-points, spin-polarised): 10 s each on 4 vCPUs (AMD EPYC).", "PBEsol+U search for the lowest filling of the orbitals (24 atoms, 12 k-points, spin-polarised, light settings): 1.8 min on 4 vCPUs (AMD EPYC).", "HSE06 single point, 2 runs (48 atoms, 6 k-points, spin-polarised, cell with vacuum): 30 to 33 min each on 16 vCPUs (AMD EPYC).", "Together these used 32 vCPU-hours.", "These runs were for 3 cuts of its faces together."]}}